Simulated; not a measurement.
{"formula": "Sc2IrPt3Sn4", "space_group": "P-4m2", "property": "optical response and colour of a metal", "method": {"name": "r²SCAN", "program": "dft", "known_error": "In our tests on 21 metals, its reflectance near 633 nm missed the measured one by 4 percentage points in the median, but by 19 to 28 in copper, TiN and AuAl₂, and in an earlier test by 38 in VN."}, "notes": ["The spectrum is that of independent particles, without local fields or spin–orbit coupling. The free electrons' damping isn't calculated, but taken as 0.1 eV. The transitions between bands are smeared by 0.1 eV, and their lifetimes, which would smooth peaks and dips, are left out.", "A reflectance is a flat surface's at normal incidence, and the colour is that of its mirror reflection in daylight. They and ε are means over polarisations. The film is free-standing and has that mean ε, and the sunlight is AM1.5G. The sphere is far smaller than the wavelength, and a value for a range is a mean over photon energy.", "The lowest plasmon is taken as the first energy at which ε₁ rises through zero with an ε₂ under 2, or under 5 if that zero is sharp. The strongest peak of energy loss can lie far higher. Over 8 eV ε₁ often grazes zero, so the plasmon can be many eV wide, and another zero could have counted. Its energy hasn't been tested against measurement."], "caution": "The crystal's structure or ground state is in some doubt; see the notes after the results.", "structure": {"cell": {"a": 4.224, "c": 11.552}, "sites": [["Sc", "2g", 0, 0.5, 0.2136], ["Pt", "1a", 0, 0, 0], ["Pt", "2g", 0, 0.5, 0.6422], ["Ir", "1b", 0.5, 0.5, 0], ["Sn", "1c", 0.5, 0.5, 0.5], ["Sn", "1d", 0, 0, 0.5], ["Sn", "2g", 0, 0.5, 0.8613]], "relaxed_in": "r²SCAN", "starting_structure": "a guess, made by putting other elements into a known structure and scaling its cell"}, "values": {"unscreened_plasma_energy_of_free_electrons_eV": 3.71, "least_unscreened_plasma_energy_over_polarisations_eV": 3.58, "polarisation_of_plasmon_and_onset": "none, as they are those of the mean ε", "lowest_plasmon_eV": 14.7, "interband_onset_eV": null, "reflectance_percent": {"450 nm": 50, "550 nm": 56, "633 nm": 57, "650 nm": 57}, "permittivity_at_633_nm": {"ε1": 0.25, "ε2": 23}, "interband_ε2": {"0.5 eV": 32, "0.75 eV": 29, "1 eV": 26, "1.25 eV": 24, "1.5 eV": 28, "2 eV": 23, "3 eV": 13, "5 eV": 7.8}, "colour_CIELAB": {"L*": 79, "a*": 0, "b*": 5, "C*": 5}, "sunlight_absorbed_by_an_opaque_piece_percent": 44, "daylight_through_a_10_nm_film_percent": 22, "width_of_hyperbolic_range_eV": 0.0, "absorption_of_a_small_sphere_in_water_um2_per_um3": {"400 to 700 nm": 16, "700 to 1350 nm": 4.7}, "mean_interband_ε2_from_800_to_2500_nm": 27}, "ground_state": {"method": "r²SCAN", "program": "dft", "energy_above_hull_meV_per_atom": 278, "magnetic_order": "none"}, "notes_on_the_results": {"notes": ["The free electrons' plasma energy is 3.71 eV (3.6 across c and 4.0 along c). The mean ε₁ first rises through zero at 0.87 eV, but with an ε₂ of 28 that is too damped to count as a plasmon. The lowest zero that is sharp, or has little loss, is the plasmon at 14.70 eV.", "The mean ε₂ of the transitions between bands is already over 1 at 0.3 eV, the lowest energy that is looked at, so no onset is given. A clear window, in which it stays under 1 just above the plasmon, is looked for only where the plasmon lies under 5 eV.", "At 633 nm, by axis, ε is 2.8 + 26i across c and −4.8 + 18i along c.", "The absorption of a small sphere of it in water has no strong, clear peak between 0.5 and 5 eV, but rises to 58 μm² per μm³ by 5 eV. The sphere's plasmon needs ε₁ near −3.5 and a small ε₂.", "From 2.57 eV to 3.23 eV, ε₁ is negative for one polarisation and positive for another, and that is the widest of several such stretches. But to count as hyperbolic it has to be larger in size than ε₂ in both, and no such range is 0.05 eV wide. Within that stretch it comes nearest at 3.00 eV, where ε is −3.6 + 12i across c and 2.1 + 13i along c.", "The remaining notes are on the crystal's structure and ground state.", "The crystal's relaxation moved far from the starting structure."]}, "run_times": {"this_property": ["r²SCAN single point with independent-particle optics (10 atoms, 300 k-points, 75-point k-mesh for the optics, 166 bands, k·p interpolation between the k-points): 93 s on 4 vCPUs (AMD EPYC)."]}}